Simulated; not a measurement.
{"formula": "TlHgPuBr6", "space_group": "P-31c", "property": "Bader charges", "method": {"name": "r²SCAN+U (U = 1 eV on Pu), with Bader's analysis of the density", "program": "our DFT code", "known_error": "In our tests on over 100 crystals, our DFT code's and VASP's mean charges of an element differed by 0.01 e in the median, and by about 0.3 e at most, in perchlorates, where our DFT code's match a calculation with all the electrons."}, "notes": ["A Bader charge is not an oxidation state: in a salt it's usually smaller, and in an alloy it also counts how the atoms share the space.", "Our own script averages the atoms' charges, and gives any maximum of the density on a bond between two like atoms of a non-metal or metalloid to those atoms.", "The values leave out spin–orbit coupling.", "The remaining notes are on the crystal's structure and ground state.", "With spin–orbit coupling a gap in r²SCAN+U is usually too narrow, so it needn't be nearer the real one than the gap without.", "r²SCAN+U can choose the wrong magnetic order, or give one to a crystal that really has none."], "caution": "The crystal's structure or ground state is in some doubt; see the notes after the results.", "structure": {"cell": {"a": 7.377, "c": 14.291}, "sites": [["Tl", "2b", 0, 0, 0], ["Hg", "2c", "1/3", "2/3", 0.25], ["Pu", "2d", "2/3", "1/3", 0.25], ["Br", "12i", 0.0063, 0.3696, 0.1348]], "relaxed_in": "r²SCAN+U (U = 1 eV on Pu)", "starting_structure": "a calculated one from the Alexandria database"}, "values": {"mean_charges_e": {"Tl": 0.74, "Hg": 0.8, "Pu": 1.96, "Br": -0.58}, "mean_basin_volumes_Å3": {"Tl": 34.6, "Hg": 21.4, "Pu": 21.7, "Br": 41.2}}, "ground_state": {"method": "r²SCAN+U", "program": "our DFT code", "energy_above_hull_meV_per_atom": 47, "magnetic_order": "ferromagnetic", "kind_of_order_is_decided_in_this_method": false}, "notes_on_the_results": {"notes": ["The basins leave out 4% of the cell, where the density is under 0.001 electrons per bohr³.", "The remaining notes are on the crystal's structure and ground state.", "The ground state's moments on plutonium are the spins alone, without the orbital moments that spin–orbit coupling brings. The real moments on plutonium, and their order, may be quite different, or they may vanish.", "The magnetic order is undecided, since the lowest states are too close to rank with confidence. The spins lie 7.4 Å or more apart and hardly couple, so they would be paramagnetic at all but the lowest temperatures.", "An order of the f orbitals strains the crystal by up to 0.3% and shifts atoms by up to 0.03 Å, which is averaged out in the structure that is given."]}, "run_times": {"this_property": ["Our DFT code, r²SCAN+U single point with Bader charges (18 atoms, 60 k-points, spin-polarised): 1.9 min on 16 vCPUs (Intel Xeon)."]}}